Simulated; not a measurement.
{"formula": "La3Rh4Ge2", "space_group": "C2/m", "property": "orbital make-up of the electronic states", "method": {"name": "r²SCAN, with Löwdin's projections of the states", "program": "our DFT code", "known_error": "In our tests on 61 crystals, our DFT code and VASP agreed within 0.05 eV on a centre and 1 point on a share nine times in ten, but another choice of orbitals often changes a share by 10 to 60% of itself, and typically moves a centre by 0.1 eV, or by 0.3 for an early metal's d and 0.7 for a metal's p."}, "notes": ["Our DFT code projects the states on free atoms' orbitals, made orthogonal by Löwdin's method, and our own script averages over energy, so counts and shares are approximate.", "A shell's centre is the mean energy of the middle 80% of its filled states, over all its element's atoms, and its marks are the means around their 10% and 90% points. Its count includes its share of the bonds, so a formally empty shell has one too.", "Energies are from the Fermi level, and states are counted down to −12 eV, or −17 for La 5d, Ge 4s and Ge 4p. A shell may have gaps between its marks, so its centre is a mean and needn't be a level. Weight in a distant band can pull a mark far out, and the centre too.", "Densities of states are of both spins, and are converged to about 5%, except beside narrow peaks and in dips. Those at the Fermi level are averaged over about 0.1 eV, so beside a steep edge they take in its tail.", "The rest of the states lies in shells that aren't named, such as most elements' outer s, or in no orbital, as between the atoms. Most metals' empty p shells aren't projected on, so their neighbours' counts and shares take in part of that weight.", "The d shell of La is wide enough to take in part of the neighbours' states, so its weight in the filled states and at the Fermi level can be too high.", "The f shell of La is empty in the free atom, so its count is mixed in from other states, and its weight in the filled states and at the Fermi level depends much on the projection."], "values": {"filled_shells": {"La 5d": {"electrons_per_atom": 2.0, "centre_eV": -2.45, "lower_mark_eV": -5.7, "upper_mark_eV": -0.5}, "La 4f": {"electrons_per_atom": 0.2, "centre_eV": -1.89, "lower_mark_eV": -3.8, "upper_mark_eV": -0.4}, "Rh 4d": {"electrons_per_atom": 8.4, "centre_eV": -2.44, "lower_mark_eV": -4.0, "upper_mark_eV": -1.1}, "Ge 4s": {"electrons_per_atom": 1.3, "centre_eV": -9.16, "lower_mark_eV": -9.6, "upper_mark_eV": -5.7}, "Ge 4p": {"electrons_per_atom": 2.7, "centre_eV": -3.16, "lower_mark_eV": -4.7, "upper_mark_eV": -0.7}}, "states_at_the_fermi_level_per_eV_per_atom": 0.48, "mean_states_per_eV_per_atom_in_ranges_from_the_fermi_level": {"−1.5 to 0 eV": 0.79, "−0.3 to 0 eV": 0.42, "0 to 0.3 eV": 0.59, "0 to 1.5 eV": 0.72}, "shares_at_the_fermi_level_percent": {"Rh 4d": 34, "La 5d": 32, "Ge 4p": 15, "La 4f": 4, "Ge 4s": 2, "the rest": 13}, "states_at_the_fermi_level_per_eV_per_atom_of_its_element": {"La 5d": 0.46, "La 4f": 0.062, "Rh 4d": 0.37, "Ge 4s": 0.035, "Ge 4p": 0.32}}, "structure": {"cell": {"a": 11.164, "b": 4.222, "c": 8.885, "beta": 111.36}, "sites": [["La", "2a", 0, 0, 0], ["La", "4i", 0.3651, 0, 0.3078], ["Rh", "4i", 0.1538, 0, 0.4405], ["Rh", "4i", 0.2836, 0, 0.9314], ["Ge", "4i", 0.3543, 0, 0.6975]], "relaxed_in": "r²SCAN", "starting_structure": "a calculated one from the Alexandria database"}, "ground_state": {"method": "r²SCAN", "program": "our DFT code", "energy_above_hull_meV_per_atom": 68, "magnetic_order": "none"}, "notes_on_the_results": {"notes": ["Within 1.5 eV of the Fermi level the density of states, per eV and atom and averaged over about 0.1 eV, is highest (1.59) at the lower end of that range. Within 1.5 eV of the Fermi level it is lowest (0.38) at −0.30 eV."]}, "run_times": {"this_property": ["Our DFT code, r²SCAN single point with density of states (9 atoms, 10×10×10 k-mesh, 18×18×18 k-mesh for the density of states): 91 s on 16 vCPUs (AMD EPYC)."]}}